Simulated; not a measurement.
{"material": "amorphous SiO₂/largely crystalline HfO₂ with an oxide layer of 75% La and 25% Al", "family": "dipole layers between amorphous silica and largely crystalline hafnia", "design": {"dopant": "La", "codopant": "Al", "share": 25}, "added_cations_1e14_per_cm2": {"Al": 1.81, "La": 5.44}, "method": "Learned potentials made this structure. NEP89 quenched the two films, and PET-MAD relaxed them, and then, with every mass set to 25 u, melted the middle of the stack at 5000 K, held it at 3200 K for 4.5 ps, cooled it to 1400 K in 9 ps and then to 100 K, and relaxed it. r²SCAN at 500 eV (PAW, Γ point, dipole correction) then relaxed it for up to 12 steps, towards 0.12 eV/Å. Atoms tagged 0 stayed where the potentials put them, and those tagged 2 moved as one body. The undoped stacks' and crystalline oxides' values were calculated beforehand in the DFT code, with the same PAW files. A threshold shift is the vacuum step of a blank, which is the same stack with a layer of HfO₂, less this stack's.", "check_against_measurements": "This method missed its check: for six elements, differences between mean shifts were 0.32 V off, where 0.25 was allowed and predicting no change gives 0.44. That supports a large change's direction, and not its size. The other quantities are unchecked. Measured with Al alone, in other stacks: +40 mV for each 10¹⁴/cm² (Suarez-Segovia et al., IEEE Electron Device Letters), and +0.12 V for 0.56 nm of its oxide (Zheng et al., IEEE Transactions on Electron Devices, 2022).", "limits": "There is no silicon channel, gate metal or fixed charge, and the layer was put at the interface by hand. The potentials have no explicit long-range electrostatics. PET-MAD's energies favour large dipoles more than r²SCAN's do, so it probably exaggerates differences between layers. The slab's free faces can set its gap. The melt's height is fixed by an assumed volume for each oxide, which the added thickness mostly repeats.", "note": "This is one small glass. Its step scatters from glass to glass by 0.6 to 1.2 V, depending on the layer, so only the mean of many is a prediction. A state's shares are as the DFT code divides it among the atoms, and another division would give other shares.", "zero_of_the_shifts": "The blank only adds HfO₂ to HfO₂, which should shift nothing, yet its vacuum step lies 0.26 ± 0.05 V from that of the stack with no layer, for an unknown cause. So the zero of these shifts is unsure by about that much, and those from the blank were mostly more negative than the measured ones.", "threshold_shift_of_all_cells_V": {"mean": -0.486, "standard_error": 0.073, "cells": 128, "mean_from_the_stack_with_no_layer": -0.221}, "r2SCAN": {"vacuum_step_hafnia_less_silica_eV": -1.019, "slab_gap_eV": 4.514, "highest_filled_state_shares": {"O": 0.94, "Si": 0.0, "Hf": 0.04, "La": 0.01, "Al": 0.0}, "lowest_empty_state_shares": {"O": 0.41, "Si": 0.0, "Hf": 0.58, "La": 0.01, "Al": 0.0}, "threshold_shift_V": -0.409, "largest_force_left_eV_per_angstrom": 0.086, "dopants": {"Al": {"effective_coordination_number": 4.42, "oxygen_bond_angstrom": 1.806, "share_of_its_oxygens_on_Si": 0.5, "share_of_its_oxygens_on_Hf": 0.5}, "La": {"effective_coordination_number": 5.18, "oxygen_bond_angstrom": 2.413, "share_of_its_oxygens_on_Si": 0.35, "share_of_its_oxygens_on_Hf": 0.69}}, "Si_O_Si_bridges": 42, "oxygens_on_one_Si": 12, "O_O_bonds": 0}, "structure_from_the_learned_potentials": {"cell_angstrom": [10.5, 10.5, 29.0], "elements": "O Si Si Si O O O Si O O O Si Si O Si O Si Si Si O Si O O Si O O O Si Si O O O O O Si O O Si O O Si O O O O Si O O Si O O O O Si O Si O O O Si Si O O Si O O O O O O O O O O O O O O O Hf O O O Hf O O O Hf O O Hf O Hf O O O O Hf O O O Hf O O Hf O O Hf Hf Hf O O O Hf O Hf O O O O O Hf Hf Hf Hf O O O Hf Hf O O Hf O O O Hf Hf Hf O Hf O O O La O La Al La Al O O O O O O O O La O La La O O", "tags": "00111100000110111001000110100110001110100111110011010100111110001101111012212111111212121221211121122221122121122121221212122111122212221121222111111111111111111111", "positions_angstrom": [[3.377, 3.662, 5.726], [4.443, 4.417, 6.71], [7.345, 6.746, 8.771], [1.054, 0.439, 13.491], [8.604, 6.727, 13.399], [0.7, 7.501, 12.801], [4.053, 10.207, 8.175], [3.452, 9.07, 7.172], [10.32, 10.194, 5.54], [0.429, 7.787, 6.823], [9.6, 4.135, 7.037], [6.001, 9.433, 14.215], [4.572, 0.052, 9.661], [0.727, 4.237, 5.082], [4.713, 5.626, 11.815], [1.521, 0.735, 11.93], [1.333, 8.025, 14.195], [1.226, 7.245, 8.171], [0.24, 4.218, 8.156], [4.807, 7.144, 11.122], [5.361, 7.169, 6.654], [0.87, 9.965, 7.994], [9.397, 2.346, 5.049], [9.506, 8.605, 9.823], [0.677, 1.59, 9.634], [4.699, 8.564, 6.268], [8.406, 3.883, 11.704], [9.644, 3.925, 5.451], [10.428, 0.563, 8.67], [10.042, 0.119, 13.84], [9.382, 10.209, 9.535], [4.219, 6.012, 6.587], [7.773, 5.666, 7.682], [6.551, 6.678, 5.662], [1.338, 2.053, 11.012], [4.901, 4.277, 10.741], [9.823, 4.074, 9.495], [0.819, 9.331, 6.494], [3.339, 5.288, 12.545], [2.749, 7.837, 8.009], [1.814, 3.294, 5.929], [8.357, 7.975, 8.876], [1.633, 1.74, 14.298], [1.896, 9.584, 13.986], [5.96, 5.424, 12.861], [4.983, 8.777, 11.229], [6.019, 4.172, 6.317], [0.948, 5.666, 8.267], [9.471, 3.173, 12.77], [4.734, 1.71, 9.779], [9.992, 1.498, 7.416], [9.171, 8.383, 11.381], [1.41, 1.772, 5.518], [4.059, 3.256, 9.739], [2.364, 9.515, 6.044], [7.235, 5.285, 6.172], [5.552, 9.156, 12.669], [2.621, 2.96, 10.501], [0.439, 7.903, 9.457], [8.921, 4.932, 10.56], [9.7, 7.148, 12.312], [4.112, 3.984, 8.235], [5.928, 7.349, 8.182], [10.37, 1.303, 5.835], [7.595, 5.794, 10.098], [0.362, 2.994, 11.923], [1.483, 3.366, 7.527], [8.474, 2.038, 13.325], [5.887, 9.616, 10.078], [9.964, 5.906, 11.285], [3.674, 9.738, 10.805], [8.346, 4.826, 5.056], [8.702, 2.088, 16.049], [3.413, 5.382, 22.134], [10.412, 0.131, 22.131], [8.703, 1.682, 20.134], [6.911, 7.909, 21.943], [1.876, 3.935, 19.609], [2.655, 4.386, 16.625], [3.432, 7.765, 19.77], [5.082, 6.807, 20.342], [1.526, 1.497, 20.359], [4.612, 9.062, 18.616], [10.412, 3.908, 23.519], [1.858, 9.141, 19.894], [8.661, 2.614, 23.891], [8.817, 4.264, 19.973], [1.662, 1.245, 22.413], [4.626, 9.696, 15.052], [5.161, 7.867, 23.899], [3.413, 3.907, 23.516], [7.143, 10.167, 18.598], [5.164, 1.244, 22.413], [8.31, 7.555, 17.555], [1.685, 6.592, 20.289], [2.508, 7.049, 14.719], [3.411, 2.656, 21.93], [8.566, 0.994, 17.926], [5.092, 1.328, 20.294], [1.666, 5.054, 23.95], [3.412, 0.129, 22.128], [8.662, 6.5, 22.431], [1.661, 2.614, 23.884], [4.865, 3.705, 19.24], [7.087, 6.064, 14.542], [8.662, 10.311, 23.947], [10.413, 5.384, 22.138], [5.34, 0.485, 18.478], [10.411, 9.164, 23.526], [1.34, 0.165, 18.694], [5.162, 1.364, 16.754], [5.162, 2.613, 23.885], [10.405, 2.659, 21.932], [8.826, 5.631, 18.163], [5.163, 5.053, 23.949], [0.134, 7.896, 19.884], [10.403, 7.911, 21.944], [8.659, 7.868, 23.906], [8.871, 6.89, 20.172], [6.911, 2.657, 21.931], [0.279, 6.914, 18.065], [8.662, 1.247, 22.416], [6.975, 3.443, 19.841], [5.164, 6.496, 22.427], [6.914, 3.906, 23.518], [9.966, 9.547, 18.834], [1.421, 9.787, 16.923], [4.292, 2.938, 14.507], [9.922, 8.626, 16.862], [3.412, 9.162, 23.522], [6.914, 5.382, 22.135], [1.663, 10.309, 23.944], [10.381, 2.975, 19.781], [5.161, 10.309, 23.945], [1.659, 7.868, 23.897], [8.664, 5.055, 23.951], [1.718, 5.279, 18.12], [3.372, 2.593, 19.864], [6.912, 9.162, 23.525], [7.057, 3.905, 14.731], [1.662, 6.497, 22.427], [6.913, 0.129, 22.131], [3.41, 7.907, 21.942], [6.929, 5.119, 18.581], [3.165, 0.825, 15.742], [7.02, 2.322, 18.222], [2.279, 4.277, 14.24], [8.726, 3.7, 15.383], [4.208, 7.612, 16.143], [8.638, 0.745, 14.721], [0.098, 7.904, 15.219], [8.835, 10.189, 16.313], [6.491, 8.008, 14.821], [5.478, 5.831, 15.813], [9.948, 3.99, 14.1], [10.399, 4.314, 18.026], [10.489, 1.641, 18.225], [3.181, 6.72, 18.094], [6.887, 7.964, 19.428], [8.512, 5.274, 16.159], [5.331, 3.79, 16.783], [6.053, 2.841, 13.084], [3.143, 1.173, 18.358], [6.976, 0.206, 14.267]]}, "structure_after_r2SCAN": {"cell_angstrom": [10.5, 10.5, 29.0], "elements": "O Si Si Si O O O Si O O O Si Si O Si O Si Si Si O Si O O Si O O O Si Si O O O O O Si O O Si O O Si O O O O Si O O Si O O O O Si O Si O O O Si Si O O Si O O O O O O O O O O O O O O O Hf O O O Hf O O O Hf O O Hf O Hf O O O O Hf O O O Hf O O Hf O O Hf Hf Hf O O O Hf O Hf O O O O O Hf Hf Hf Hf O O O Hf Hf O O Hf O O O Hf Hf Hf O Hf O O O La O La Al La Al O O O O O O O O La O La La O O", "tags": "00111100000110111001000110100110001110100111110011010100111110001101111012212111111212121221211121122221122121122121221212122111122212221121222111111111111111111111", "positions_angstrom": [[3.377, 3.662, 5.726], [4.443, 4.417, 6.71], [7.354, 6.753, 8.769], [1.292, 0.522, 13.439], [8.865, 6.75, 13.38], [0.9, 7.569, 12.702], [4.053, 10.207, 8.175], [3.452, 9.07, 7.172], [10.32, 10.194, 5.54], [0.429, 7.787, 6.823], [9.6, 4.135, 7.037], [6.282, 9.548, 14.105], [4.682, 0.073, 9.613], [0.727, 4.237, 5.082], [4.92, 5.678, 11.746], [1.691, 0.786, 11.861], [1.554, 8.115, 14.083], [1.226, 7.245, 8.171], [0.24, 4.218, 8.156], [5.054, 7.198, 11.047], [5.361, 7.169, 6.654], [0.87, 9.965, 7.994], [9.397, 2.346, 5.049], [9.517, 8.626, 9.808], [0.712, 1.593, 9.614], [4.699, 8.564, 6.268], [8.544, 3.985, 11.75], [9.644, 3.925, 5.451], [10.428, 0.563, 8.67], [10.284, 0.228, 13.816], [9.369, 10.227, 9.524], [4.219, 6.012, 6.587], [7.773, 5.666, 7.682], [6.551, 6.678, 5.662], [1.445, 2.085, 10.948], [5.056, 4.29, 10.696], [9.825, 4.068, 9.488], [0.819, 9.331, 6.494], [3.518, 5.408, 12.437], [2.749, 7.837, 8.009], [1.814, 3.294, 5.929], [8.368, 7.982, 8.872], [1.893, 1.829, 14.214], [2.135, 9.656, 13.875], [6.16, 5.5, 12.796], [5.222, 8.83, 11.163], [6.019, 4.172, 6.317], [0.948, 5.666, 8.267], [9.677, 3.284, 12.747], [4.841, 1.724, 9.721], [9.992, 1.498, 7.416], [9.255, 8.423, 11.381], [1.41, 1.772, 5.518], [4.173, 3.268, 9.727], [2.364, 9.515, 6.044], [7.235, 5.285, 6.172], [5.903, 9.236, 12.546], [2.727, 2.978, 10.445], [0.447, 7.93, 9.439], [8.996, 4.994, 10.551], [9.893, 7.201, 12.251], [4.112, 3.984, 8.235], [5.928, 7.349, 8.182], [10.37, 1.303, 5.835], [7.646, 5.82, 10.104], [0.511, 3.06, 11.853], [1.483, 3.366, 7.527], [8.707, 2.139, 13.312], [6.035, 9.667, 9.944], [10.092, 5.97, 11.193], [3.878, 9.773, 10.832], [8.346, 4.826, 5.056], [8.986, 2.261, 16.001], [3.761, 5.706, 22.059], [10.76, 0.454, 22.056], [9.061, 1.934, 20.069], [7.26, 8.233, 21.869], [2.215, 4.214, 19.548], [2.962, 4.656, 16.564], [3.764, 8.066, 19.696], [5.402, 7.1, 20.271], [1.867, 1.775, 20.275], [4.93, 9.349, 18.552], [10.761, 4.232, 23.444], [2.184, 9.432, 19.823], [9.009, 2.938, 23.816], [9.147, 4.505, 19.884], [2.01, 1.568, 22.338], [4.878, 9.83, 14.881], [5.51, 8.19, 23.824], [3.761, 4.23, 23.441], [7.463, 10.408, 18.558], [5.512, 1.567, 22.338], [8.656, 7.786, 17.488], [2.023, 6.89, 20.221], [2.719, 7.133, 14.616], [3.759, 2.979, 21.855], [8.897, 1.211, 17.889], [5.43, 1.632, 20.223], [2.014, 5.378, 23.875], [3.76, 0.452, 22.053], [9.011, 6.824, 22.356], [2.01, 2.938, 23.809], [5.178, 3.968, 19.133], [7.303, 6.179, 14.463], [9.011, 10.634, 23.872], [10.761, 5.708, 22.063], [5.679, 0.747, 18.413], [10.76, 9.487, 23.451], [1.678, 0.437, 18.61], [5.521, 1.526, 16.641], [5.511, 2.936, 23.81], [10.753, 2.983, 21.857], [9.144, 5.87, 18.091], [5.511, 5.377, 23.874], [0.466, 8.179, 19.812], [10.752, 8.234, 21.87], [9.008, 8.191, 23.831], [9.216, 7.152, 20.112], [7.259, 2.981, 21.856], [0.616, 7.184, 18.001], [9.01, 1.571, 22.341], [7.298, 3.702, 19.766], [5.513, 6.819, 22.352], [7.262, 4.23, 23.444], [10.295, 9.824, 18.759], [1.762, 10.001, 16.859], [4.514, 3.071, 14.445], [10.266, 8.852, 16.791], [3.761, 9.486, 23.448], [7.263, 5.706, 22.061], [2.012, 10.633, 23.869], [10.726, 3.243, 19.696], [5.51, 10.633, 23.87], [2.008, 8.191, 23.823], [9.012, 5.379, 23.876], [2.045, 5.552, 18.068], [3.7, 2.862, 19.79], [7.261, 9.485, 23.45], [7.322, 4.046, 14.682], [2.011, 6.82, 22.352], [7.262, 0.453, 22.056], [3.758, 8.231, 21.867], [7.249, 5.386, 18.538], [3.492, 1.001, 15.647], [7.338, 2.55, 18.171], [2.529, 4.424, 14.198], [8.987, 3.872, 15.352], [4.422, 7.773, 16.024], [8.898, 0.878, 14.701], [0.345, 8.061, 15.141], [9.123, 10.38, 16.278], [6.769, 8.14, 14.744], [5.701, 5.992, 15.722], [10.2, 4.108, 14.051], [10.74, 4.578, 17.953], [10.824, 1.903, 18.142], [3.483, 7.02, 18.025], [7.221, 8.21, 19.351], [8.749, 5.437, 16.117], [5.626, 3.972, 16.726], [6.325, 2.893, 13.055], [3.48, 1.464, 18.258], [7.248, 0.322, 14.201]]}, "run_times": ["melt and quench of 2 cells with the learned potential PET-MAD, 64 runs (164 atoms): 2,437 to 4,564 s each on 4 vCPUs (AMD EPYC, Intel Xeon).", "r²SCAN relaxation, 128 runs (164 atoms): 139 to 1,220 s each on 16 vCPUs (AMD EPYC, Intel Xeon).", "HSE06 single point, 4 runs (164 atoms): 522 to 1,167 s each on 16 vCPUs (AMD EPYC, Intel Xeon)."]}